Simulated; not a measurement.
{"formula": "RhSbSe", "space_group": "P2_13", "property": "point defect", "of": {"defect": "P on Se's site"}, "method": {"name": "HSE06 supercell at one k-point, with the atoms held where r²SCAN left them after a search in PBEsol, and corrected for its size", "program": "VASP 6.6.1, with our DFT code for the band gap and the permittivities, and pydefect 0.10.1 for the correction", "known_error": "Only two deep acceptors' levels were checked, which were 0.06 and 0.13 eV deeper than measured."}, "notes": ["Charges from +1 to −1 were calculated, in a supercell of 48 atoms whose images lie 10.8 Å apart. There, at one mean-value k-point, away from Γ, VASP relaxed nine defect structures with PBEsol, and then, with r²SCAN, the best at each charge that the defect held. A relaxation stops, often at its first step in the second functional, once it is predicted to gain under 4 meV more in the first or 8 meV in the second, and that gain is counted. One that runs out of steps may have up to 50 meV left. The size correction (after Kumagai and Oba) uses a static permittivity of 25.", "Only the nearest neighbours are listed, so longer bonds may be left out."], "caution": "Some of these results are doubtful; see the notes after them.", "structure": {"cell": {"a": 6.224}, "sites": [["Rh", "4a", 0.2539, 0.2539, 0.2539], ["Sb", "4a", 0.6271, 0.6271, 0.6271], ["Se", "4a", 0.8713, 0.8713, 0.8713]], "relaxed_in": "r²SCAN", "starting_structure": "a calculated one from the Materials Project"}, "values": {"host_band_gap_eV": 1.19}, "ground_state": {"method": "r²SCAN", "program": "our DFT code", "energy_above_hull_meV_per_atom": 0, "magnetic_order": "none"}, "notes_on_the_results": {"notes": ["VASP then ran HSE06 on three of the defect's structures and on the perfect cell, with the atoms held. Those are the states that were stable in r²SCAN or might become so, and the hybrid hasn't tested any other charge. The valence-band top is the perfect cell's highest level, moved by r²SCAN's step from its k-point to the true top, and the gap of 1.2 eV is HSE06's by our DFT code. These values leave out spin–orbit coupling, which narrows the ground state's gap by 0.05 eV.", "A carrier is widely spread in the hybrid. In so small a cell its exchange with itself and the size correction then make its level too deep, so that isn't settled.", "A charge of +1 isn't counted, since its last carriers are probably the band's own, which only so small a cell holds near the defect.", "As the Fermi level rises through the gap, the defect's charge seems to go from +1 to −1. (+1/−1) isn't settled, and came out 0.05 eV above the valence-band top and 1.14 eV below the conduction-band bottom. It takes more than one electron at once, but there the charge 0 lies 0.04 eV higher by a hydrogen-like estimate, so near that a negative U isn't shown.", "Counting from the valence-band top, the study from r²SCAN's energies, in the same gap, has (0/−1) shallow, under 0.01 eV from the valence-band top by a hydrogen-like model.", "At a charge of −1, it has 3 Rh at 2.48 Å and 1 Sb at 2.55 Å, where Se had 3 Rh at 2.57 Å and 1 Sb at 2.63 Å. At a charge of +1, it has 2 Rh at 2.30 Å and 1 Sb at 2.54 Å, where Se had 3 Rh at 2.57 Å and 1 Sb at 2.63 Å (of which 1 Rh is now 3.00 Å away), and lies 0.4 Å off the site.", "In HSE06 some of the charge is in a band at a charge of 0, so that state is left out.", "At a charge of +1 a carrier has a wide orbital, which in so small a cell gains up to 0.14 eV too much by exchange with itself, so it may be bound that much less.", "These further numbers aren't settled. A state at a charge of 0 isn't counted, since some of the charge is in a band. If it is counted, then by HSE06's own states, at +1, 0 and −1, (0/−1) lies 0.12 eV above the valence-band top. The energy of so spread a hole depends on the cell. At its one k-point, the perfect crystal's highest filled level lies 0.27 eV below the valence-band top, and the hole gains up to 0.14 eV by exchange with itself.", "The remaining notes are on the crystal's structure and ground state.", "Without spin–orbit coupling, a narrow gap in r²SCAN of a compound of Sb, Te, Hg or Tl can be too wide as well as too narrow."]}, "run_times": {"this_property": ["Our DFT code, HSE06 single point with band energies (12 atoms, 54 k-points, bands at 5 k-points): 1.7 min on 16 vCPUs (AMD EPYC).", "Our DFT code, HSE06 single point (12 atoms, 54 k-points): 33 s on 16 vCPUs (AMD EPYC).", "Our DFT code, r²SCAN single point with band energies (12 atoms, 5×5×5 k-mesh, bands at 4 k-points): 10 s on 4 vCPUs (AMD EPYC).", "Our DFT code, r²SCAN DFPT Γ-point phonons, permittivity and Born charges with their ground state (12 atoms, 5×5×5 k-mesh, further k-points of its own for the field's response): 73 s on 16 vCPUs (AMD EPYC).", "pydefect, finite-size charge corrections, 10 runs: 2 s each on 4 vCPUs, summing to 20 s.", "Its runs, timed or not, include those on the perfect crystal, and the semilocal search for the defect's structures."]}}